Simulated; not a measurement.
{"formula": "RbAgCuCl5", "space_group": "C2/c", "property": "magnetic ground state among collinear orders", "method": {"name": "r²SCAN+U+rVV10 (U = 3 eV on Cu)", "program": "dft", "known_error": "It can choose the wrong order, or give one to a crystal that really has none, and on three antiferromagnets of divalent Cu in our tests, r²SCAN with a U made the strongest coupling 1.3 to 1.9 times the measured one. Its competing phases and elements may have used any of our builds. Put on one zero, their energies agreed within 0.13 meV per atom in nine of ten, but about one magnetic run in fifty ended in another state."}, "notes": ["The moments are spins alone, and a site's is that within a sphere whose radius is about 0.4 of its atom's shortest bond.", "A label such as Cl2 counts that element's sites, in the structure's order.", "In our tests on five chlorides and bromides, the gap in r²SCAN with a U was up to 1.5 eV too narrow.", "Where Cu is beyond divalent, the gap and the moments can be false: r²SCAN with a U gave both to LaCuO₃, whose films are paramagnetic metals (Wang et al., arXiv:2504.07369, 2025)."], "caution": "Some of these results are doubtful; see the notes after them.", "values": {"magnetic_order": "antiferromagnetic", "kind_of_order_is_decided_in_this_method": true, "net_moment_μB_per_formula_unit": 0.0, "site_moments_μB": {"Ag": [0.21, -0.21], "Cu": [0.53, -0.53], "Cl2": [0.08, -0.08]}, "list_of_orders": [{"order": "the ground state's order (spins opposed in all of the Ag–Cu pairs at 4.22 Å, all of the Ag–Ag pairs at 4.57 Å, half of the Ag–Cu pairs at 4.87 Å, half of the Cu–Cu pairs at 5.29 Å and all at 6.20 Å)", "energy_meV_per_magnetic_atom": -39}, {"order": "spins opposed in all of the Cu–Cu pairs at 5.29 Å and none at 6.20 Å (0.1 μB on Ag)", "energy_meV_per_magnetic_atom": -1.7}, {"order": "parallel spins (0.1 μB on Ag)", "energy_meV_per_magnetic_atom": 0}]}, "structure": {"cell": {"a": 7.555, "b": 12.791, "c": 9.14, "beta": 110.46}, "sites": [["Rb", "4e", 0, 0.3288, 0.25], ["Ag", "4a", 0, 0, 0], ["Cu", "4e", 0, 0.6636, 0.25], ["Cl", "4e", 0, 0.0676, 0.25], ["Cl", "8f", 0.0538, 0.2231, 0.5867], ["Cl", "8f", 0.1638, 0.4542, 0.9362]], "relaxed_in": "r²SCAN+U+rVV10 (U = 3 eV on Cu)", "starting_structure": "a calculated one from the Alexandria database"}, "ground_state": {"method": "r²SCAN+U+rVV10", "program": "dft", "energy_above_hull_meV_per_atom": 87}, "notes_on_the_results": {"notes": ["By their coarse meshes of k-points, the list's energies can be several meV off.", "Spins are opposed in half of the Cu–Cu pairs at 5.29 Å and in all at 6.20 Å. The spins form (110) layers 2.0 to 4.2 Å apart, two up and two down. The pairs that Cl bridges at over 140° are Ag–Cl–Cu at 4.87 Å (141°), half opposed.", "This is the lowest state found from 12 collinear starts. The list's distances and energies, per Cu, are from rougher runs with fewer k-points, on the structure relaxed from parallel spins. With the full k-points, and relaxed only where that promised a gain, this state lies 39 meV per Cu below parallel spins. Relaxing this order promised next to no gain, so its structure is the one to which the parallel start relaxed. The list leaves out further states, from +1.7 up. In the list, the states at −1.7 and 0 are metals.", "The electrons with a U may settle in several states, and this is the lowest that a search found in this cell."]}}